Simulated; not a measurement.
{"formula": "Sr2AuZn4Sn3", "space_group": "P-4m2", "property": "optical response and colour of a metal", "method": {"name": "r²SCAN", "program": "dft", "known_error": "In our tests on 21 metals, its reflectance near 633 nm missed the measured one by 4 percentage points in the median, but by 19 to 28 in copper, TiN and AuAl₂, and in an earlier test by 38 in VN."}, "notes": ["The spectrum is that of independent particles, without local fields or spin–orbit coupling. The free electrons' damping isn't calculated, but taken as 0.1 eV. The transitions between bands are smeared by 0.1 eV, and their lifetimes, which would smooth peaks and dips, are left out.", "A reflectance is a flat surface's at normal incidence, and the colour is that of its mirror reflection in daylight. They and ε are means over polarisations. The film is free-standing and has that mean ε, and the sunlight is AM1.5G. The sphere is far smaller than the wavelength, and a value for a range is a mean over photon energy.", "The lowest plasmon is taken as the first energy at which ε₁ rises through zero with an ε₂ under 2, or under 5 if that zero is sharp. The strongest peak of energy loss can lie far higher. Over 8 eV ε₁ often grazes zero, so the plasmon can be many eV wide, and another zero could have counted. Its energy hasn't been tested against measurement.", "The remaining notes are on the crystal's structure and ground state.", "r²SCAN puts grey tin, the reference for Sn, about 0.1 eV per atom too far below white tin, the metal (against the real difference in Mehl et al., arXiv:2010.07168). So a metal's formation energy can be about 0.1 eV too high for each Sn atom, as our fit to measured intermetallics also finds, with a wide scatter. That changes its energy above the hull only where elemental Sn is a competing phase."], "values": {"unscreened_plasma_energy_of_free_electrons_eV": 4.41, "least_unscreened_plasma_energy_over_polarisations_eV": 2.82, "polarisation_of_plasmon_and_onset": "across c", "lowest_plasmon_eV": 11.88, "interband_onset_eV": null, "reflectance_percent": {"450 nm": 56, "550 nm": 55, "633 nm": 52, "650 nm": 50}, "permittivity_at_633_nm": {"ε1": 9.0, "ε2": 24}, "interband_ε2": {"0.5 eV": 31, "0.75 eV": 27, "1 eV": 21, "1.25 eV": 16, "1.5 eV": 15, "2 eV": 24, "3 eV": 16, "5 eV": 5.8}, "colour_CIELAB": {"L*": 79, "a*": -1, "b*": -1, "C*": 2}, "sunlight_absorbed_by_an_opaque_piece_percent": 43, "daylight_through_a_10_nm_film_percent": 19, "width_of_hyperbolic_range_eV": 0.0, "absorption_of_a_small_sphere_in_water_um2_per_um3": {"400 to 700 nm": 13, "700 to 1350 nm": 7.4}, "mean_interband_ε2_from_800_to_2500_nm": 21}, "structure": {"cell": {"a": 4.506, "c": 11.372}, "sites": [["Sr", "2g", 0, 0.5, 0.2457], ["Au", "1a", 0, 0, 0], ["Zn", "1c", 0.5, 0.5, 0.5], ["Zn", "1d", 0, 0, 0.5], ["Zn", "2g", 0, 0.5, 0.8693], ["Sn", "1b", 0.5, 0.5, 0], ["Sn", "2g", 0, 0.5, 0.6363]], "relaxed_in": "r²SCAN", "starting_structure": "a calculated one from the Alexandria database"}, "ground_state": {"method": "r²SCAN", "program": "dft", "energy_above_hull_meV_per_atom": 25, "magnetic_order": "none"}, "notes_on_the_results": {"notes": ["The free electrons' plasma energy is 4.41 eV (5.0 across c and 2.8 along c). The plasmon is given for light polarised across c, where the crystal conducts best. That polarisation's ε₁ first rises through zero at 1.49 eV, but with an ε₂ of 11 that is too damped to count as a plasmon. The lowest zero that is sharp, or has little loss, is the plasmon at 11.88 eV.", "Up to 8 eV, the mean ε₂ of the transitions between bands has a local peak of 25 at 2.1 eV. For light polarised across c, the ε₂ of the transitions between bands is already over 1 at 0.3 eV, the lowest energy that is looked at, so no onset is given. A clear window, in which it stays under 1 just above the plasmon, is looked for only where the plasmon lies under 5 eV.", "Between 0.5 and 5 eV, a small sphere of it in water absorbs with its most prominent peak at 1.49 eV, where its cross-section for each volume is 10 μm² per μm³ and ε is 0.08 + 11i for the polarisation that absorbs most. By 5 eV that cross-section has risen further, to 92. The sphere's plasmon needs ε₁ near −3.5 and a small ε₂.", "From 0.48 eV to 1.48 eV, ε₁ is negative for one polarisation and positive for another, and that is the widest of several such stretches. But to count as hyperbolic it has to be larger in size than ε₂ in both, and no such range is 0.05 eV wide. Within that stretch it comes nearest at 0.64 eV, where ε is −60 + 32i across c and 20 + 33i along c."]}, "run_times": {"this_property": ["r²SCAN single point with independent-particle optics (10 atoms, 256 k-points, 128-point k-mesh for the optics, 141 bands, k·p interpolation between the k-points): 2.0 min on 4 vCPUs (AMD EPYC)."]}}